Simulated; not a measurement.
{"formula": "LaRuCu", "space_group": "Imma", "property": "optical response and colour of a metal", "method": {"name": "r²SCAN", "program": "dft", "known_error": "In our tests on 21 metals, its reflectance near 633 nm missed the measured one by 4 percentage points in the median, but by 19 to 28 in copper, TiN and AuAl₂, and in an earlier test by 38 in VN."}, "notes": ["The spectrum is that of independent particles, without local fields or spin–orbit coupling. The free electrons' damping isn't calculated, but taken as 0.1 eV. The transitions between bands are smeared by 0.1 eV, and their lifetimes, which would smooth peaks and dips, are left out.", "A reflectance is a flat surface's at normal incidence, and the colour is that of its mirror reflection in daylight. They and ε are means over polarisations. The film is free-standing and has that mean ε, and the sunlight is AM1.5G. The sphere is far smaller than the wavelength, and a value for a range is a mean over photon energy.", "r²SCAN puts the filled d bands of Cu too high, so any transitions from them begin too low, in a true metal by some tenths of an eV. r²SCAN misplaces the f levels of La, so the transitions from or to them are unreliable.", "The lowest plasmon is taken as the first energy at which ε₁ rises through zero with an ε₂ under 2, or under 5 if that zero is sharp. The strongest peak of energy loss can lie far higher. Over 8 eV ε₁ often grazes zero, so the plasmon can be many eV wide, and another zero could have counted. Its energy hasn't been tested against measurement."], "structure": {"cell": {"a": 5.099, "b": 5.342, "c": 7.993}, "sites": [["La", "4e", 0, 0.25, 0.6268], ["Ru", "4a", 0, 0, 0], ["Cu", "4c", 0.25, 0.25, 0.25]], "relaxed_in": "r²SCAN", "starting_structure": "a calculated one from the Alexandria database"}, "values": {"unscreened_plasma_energy_of_free_electrons_eV": 3.92, "least_unscreened_plasma_energy_over_polarisations_eV": 2.91, "polarisation_of_plasmon_and_onset": "along b", "lowest_plasmon_eV": 10.64, "interband_onset_eV": null, "reflectance_percent": {"450 nm": 58, "550 nm": 56, "633 nm": 59, "650 nm": 60}, "permittivity_at_633_nm": {"ε1": -0.91, "ε2": 24}, "interband_ε2": {"0.5 eV": 68, "0.75 eV": 40, "1 eV": 30, "1.25 eV": 36, "1.5 eV": 40, "2 eV": 24, "3 eV": 19, "5 eV": 8.7}, "plasmonic_quality_−ε1/ε2_at_633_nm": 0.04, "colour_CIELAB": {"L*": 80, "a*": 1, "b*": -1, "C*": 1}, "sunlight_absorbed_by_an_opaque_piece_percent": 39, "daylight_through_a_10_nm_film_percent": 17, "width_of_hyperbolic_range_eV": 0.0, "absorption_of_a_small_sphere_in_water_um2_per_um3": {"400 to 700 nm": 12, "700 to 1350 nm": 3.5}, "mean_interband_ε2_from_800_to_2500_nm": 39}, "ground_state": {"method": "r²SCAN", "program": "dft", "energy_above_hull_meV_per_atom": 7, "magnetic_order": "none"}, "notes_on_the_results": {"notes": ["The free electrons' plasma energy is 3.92 eV (3.5 along a, 5.1 along b and 2.9 along c). The plasmon is given for light polarised along b, where the crystal conducts best. With the transitions between bands, the lowest plasmon lies at 10.64 eV, where that polarisation's ε₁ rises through zero and ε₂, with the free electrons' part, is 1.7.", "Up to 8 eV, the mean ε₂ of the transitions between bands has a local peak of 40 at 1.4 eV. For light polarised along b, the ε₂ of the transitions between bands is already over 1 at 0.3 eV, the lowest energy that is looked at, so no onset is given. A clear window, in which it stays under 1 just above the plasmon, is looked for only where the plasmon lies under 5 eV.", "At 633 nm, by axis, ε is 6.5 + 32i along a, −7.7 + 19i along b and −1.5 + 21i along c. Depending on the polarisation, it reflects 58% along a, 62% along b and 56% along c, a contrast of 6 points.", "The absorption of a small sphere of it in water has no strong, clear peak between 0.5 and 5 eV, but rises to 61 μm² per μm³ by 5 eV. The sphere's plasmon needs ε₁ near −3.5 and a small ε₂.", "From 0.60 eV to 2.43 eV, ε₁ is negative for one polarisation and positive for another. But to count as hyperbolic it has to be larger in size than ε₂ in both, and no such range is 0.05 eV wide. Within that stretch it comes nearest at 0.93 eV, where ε is 9.4 + 28i along a, −30 + 38i along b and 22 + 28i along c."]}, "run_times": {"this_property": ["r²SCAN single point with independent-particle optics (6 atoms, 576 k-points, 288-point k-mesh for the optics, 115 bands, k·p interpolation between the k-points): 79 s on 4 vCPUs (AMD EPYC)."]}}